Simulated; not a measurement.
{"formula": "Y2NiF8", "space_group": "C2/m", "property": "relaxed structure and formation energy", "method": {"name": "r²SCAN+U (U = 2.4 eV on Ni)", "program": "dft", "known_error": "On oxides and halides with a U in our tests, it missed measured formation enthalpies by 0.03 eV per atom and volumes by 1% on average. Its competing phases and elements may have used one too. Put on one zero, their energies agreed within 0.13 meV per atom in nine of ten, but about one magnetic run in fifty ended in another state."}, "notes": ["A learned potential took the relaxation's first steps, and DFT finished it. No distortion of lower symmetry was looked for, except any that an order of spins or orbitals brings, so the crystal may be unstable against one.", "The hull is built from a list of measured and predicted phases of these elements, in the same method. Most of those were relaxed by a learned potential and then loosely by DFT, which in a few left the potential's cell as it was.", "The energies of the metals with a U, and of O₂, F₂ and Cl₂, each have a shift that is fitted to measured formation enthalpies.", "In our tests on fluorides of Cr and Co, the method favoured the metal's higher valence by about 0.2 eV per metal atom, which bears on the energy above the hull.", "A label such as F1 counts that element's sites, in the structure's order.", "The formation energy is relative to hcp Y (ferromagnetic in r²SCAN, unlike the real metal; the moments lower that metal by about 40 meV per Y atom), Ni's fitted energy and F₂'s fitted energy.", "Our list of phases has no other structure of this formula, so none was compared.", "Its gap is called direct or indirect in the zone of the magnetic cell, which is twice as large as the crystal's primitive cell and folds its bands.", "In our tests on five chlorides and bromides, the gap in r²SCAN with a U was up to 1.5 eV too narrow. We have tested no fluoride, whose gap may be several eV too narrow.", "r²SCAN+U can choose the wrong magnetic order, or give one to a crystal that really has none."], "caution": "Some of these results are doubtful; see the notes after them.", "structure": {"cell": {"a": 9.441, "b": 7.047, "c": 4.543, "beta": 108.94}, "sites": [["Y", "4i", 0.3243, 0, 0.6192], ["Ni", "2a", 0, 0, 0], ["F", "4i", 0.1325, 0, 0.7566], ["F", "4i", 0.4197, 0, 0.2002], ["F", "8j", 0.1462, 0.1923, 0.2644]], "relaxed_in": "r²SCAN+U (U = 2.4 eV on Ni)", "before_relaxation": {"source": "a calculated one from the Alexandria database", "space_group": "C2/m", "cell": {"a": 9.522, "b": 7.117, "c": 4.63, "beta": 108.75}, "sites": [["Y", "4i", 0.3243, 0, 0.6175], ["Ni", "2a", 0, 0, 0], ["F", "4i", 0.1352, 0, 0.7643], ["F", "4i", 0.421, 0, 0.2038], ["F", "8j", 0.145, 0.192, 0.2685]]}}, "values": {"formation_energy_eV_per_atom": -3.854, "energy_above_hull_meV_per_atom": 49, "band_gap_eV": 5.23, "gap_is_direct": false, "least_direct_gap_eV": 5.24, "density_g_per_cm3": 4.51, "volume_Å3_per_atom": 12.99, "magnetic_order": "antiferromagnetic", "kind_of_order_is_decided_in_this_method": false, "net_moment_μB_per_formula_unit": 0.0, "dimensions_of_bonding": 3, "is_polar": false, "nearest_neighbours_Å": {"Ni–F": 1.92, "Y–F": 2.1}, "neighbours": {"Y": "8 F at 2.10 to 2.50 Å [distorted YF₈ triangular dodecahedron]", "Ni": "6 F (2 at 1.92 and 4 at 2.03 Å) [NiF₆ octahedron, angles 84 to 96°]", "F1": "1 Ni at 1.92 Å and 1 Y at 2.10 Å", "F2": "3 Y (1 at 2.29, 1 at 2.36 and 1 at 2.50 Å)", "F3": "1 Ni at 2.03 Å and 2 Y at 2.23 and 2.35 Å"}, "shortest_distances_of_other_pairs_Å": {"Y–Ni": 3.42, "Y–Y": 3.81}, "lowest_mixture_of_other_formulas": [{"formula": "YF3", "space_group": "Pnma", "share_of_atoms": 0.727, "formation_energy_eV_per_atom": -4.502, "structure_is_from": "the Materials Project"}, {"formula": "NiF2", "space_group": "P4_2/mnm", "share_of_atoms": 0.273, "formation_energy_eV_per_atom": -2.309, "structure_is_from": "the Materials Project"}], "energy_above_that_mixture_meV_per_atom": 49}, "notes_on_the_results": {"notes": ["The lowest orders that were compared lie within 1 meV per magnetic atom of each other, so in this method the crystal would order only below about 10 K, if at all, unless other pairs of spins couple more strongly.", "Through its 8 F, Y shares edges with 4 Y and 1 Ni, and corners with 2 Y and 3 Ni. Through its 6 F, Ni shares edges with 2 Y, and corners with 6 Y.", "The relaxed crystal is itself among the listed phases, one from Alexandria.", "The magnetic order is undecided, since the lowest states are too close to rank with confidence.", "The gap depends on the order: in r²SCAN+U and on the same k-points, another state, with a net moment of 2.0 μB per formula unit, has a gap that is 0.06 eV narrower.", "Occupations of the d shells' natural orbitals, out of 1 for each spin, with U = 2.4 eV on Ni: Ni, majority 1.00 × 4, 0.99 and minority 1.00 × 3, 0.11, 0.09."]}, "run_times": {"relaxation_and_ground_state": ["The learned potential PET-OMat, first guess at the structure, which DFT may not use (11 atoms): 10 s on 4 vCPUs (Intel Xeon).", "r²SCAN+U single point, 9 runs: from 9 s (11 atoms, 75 k-points, light settings) to 21 s (22 atoms, 40 k-points, spin-polarised, light settings) on 4 vCPUs (AMD EPYC), summing to 2.1 min.", "r²SCAN+U single point, 4 runs (spin-polarised): from 8 s (22 atoms, 40 k-points, light settings) to 15 s (22 atoms, 128 k-points) on 16 vCPUs (AMD EPYC), summing to 44 s.", "r²SCAN+U relaxation (11 atoms, 75 k-points, spin-polarised, 6 steps): 11 s on 16 vCPUs (AMD EPYC).", "r²SCAN+U single point with band energies, 2 runs (22 atoms, 128 k-points, spin-polarised): 21 s (bands at 71 k-points) and 29 s (bands at 99 k-points) on 16 vCPUs (AMD EPYC).", "Together these used 37 vCPU-minutes."]}}